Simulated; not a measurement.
{"formula": "Mg4Ta2O9", "space_group": "P-3c1", "property": "the gap and the moments in a hybrid functional", "method": {"name": "a hybrid functional, starting from the crystal as relaxed in r²SCAN", "program": "dft", "settings": {"hybrid": "B3LYP"}, "run_in": "B3LYP", "as_run": ["The DFT code calculated the crystal as relaxed in r²SCAN, with no atom moved, in B3LYP, which has 20% exact exchange at every range, with parameters fitted to molecules."], "in_general": "Bands and any moments are made self-consistent in the hybrid from the ground state's magnetic order, with atoms held and without spin–orbit coupling. The less a crystal screens, the more exact exchange it needs. In our tests against 125 nonmagnetic solids' measured gaps, HSE06 was mostly nearer where PBE0 gave under 5 eV, which averaged 0.5 too wide. PBE0 was nearer above. Beyond 6.5 eV both fell short. The DFT code gives the levels and the moments, and our own scripts find the band edges among them."}, "notes": ["The DFT code calculated the crystal as relaxed in r²SCAN, with no atom moved, in B3LYP, which has 20% exact exchange at every range, with parameters fitted to molecules."], "values": {"band_gap_by_B3LYP_in_eV": 6.28}, "structure": {"cell": {"a": 5.155, "c": 14.029}, "sites": [["Mg", "4d", "1/3", "2/3", 0.0162], ["Mg", "4d", "1/3", "2/3", 0.3094], ["Ta", "4c", 0, 0, 0.1427], ["O", "6f", 0.2885, 0, 0.25], ["O", "12g", 0.0287, 0.3467, 0.9153]], "relaxed_in": "r²SCAN", "starting_structure": "a measured one from the Crystallography Open Database"}, "notes_on_the_results": {"notes": ["Band gap (B3LYP): 6.28 eV, direct, at Γ. r²SCAN's own gap is 4.85 eV, and direct."]}, "run_times": {"this_calculation": ["B3LYP single point with band energies (30 atoms, 36 k-points, bands at 3 k-points): 1.8 min on 16 vCPUs (Intel Xeon)."]}}